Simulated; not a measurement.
{"formula": "Li4Zn(NH2)6", "space_group": "C222_1", "property": "Pockels effect", "method": {"name": "r²SCAN perturbation theory for χ⁽²⁾, the Raman tensors, the Born charges and the vibrations at Γ, in a clamped cell at 0 K and at low optical frequency", "program": "The DFT code, with our own scripts for combining those by Veithen, Gonze and Ghosez's formula", "known_error": "In our tests on ten bulk crystals with gaps over 1.5 eV in r²SCAN, a main entry was typically 16% from the measured one and 0.6 to 1.3 times it, but three or four times off against films of AlN and GaN, and other entries were rougher."}, "notes": ["r is in Voigt's notation, with x, y and z along a, b and c. Symmetry gives the entries that aren't listed, and all change sign in the inverted crystal.", "Each largest value is over all polarisations of the light and directions of the field. The field's sense, which isn't given, is the one that makes r positive, and its parts' signs follow that.", "A field E changes the refractive index n by −n³rE/2.", "The groups that contain hydrogen are held in one orientation here. In a real crystal such groups often turn or are disordered, which can average their share of the effect away.", "The remaining notes are on the crystal's structure and ground state.", "The gap in r²SCAN is typically 20 to 30% too narrow, by our tests."], "structure": {"cell": {"a": 4.896, "b": 15.46, "c": 9.91}, "sites": [["Li", "4a", 0.0034, 0, 0], ["Li", "4b", 0, 0.3418, 0.25], ["Li", "4b", 0, 0.8409, 0.25], ["Li", "4b", 0, 0.9978, 0.25], ["Zn", "4b", 0, 0.1699, 0.25], ["N", "8c", 0.2028, 0.0867, 0.3738], ["N", "8c", 0.2387, 0.0812, 0.8683], ["N", "8c", 0.2492, 0.2529, 0.148], ["H", "8c", 0.0745, 0.2814, 0.6365], ["H", "8c", 0.0862, 0.4533, 0.3835], ["H", "8c", 0.0981, 0.4205, 0.8466], ["H", "8c", 0.1783, 0.2584, 0.0518], ["H", "8c", 0.2181, 0.1185, 0.4636], ["H", "8c", 0.2323, 0.1198, 0.9519]], "relaxed_in": "r²SCAN", "starting_structure": "a calculated one from the Materials Project"}, "values": {"largest_r_pm_per_V": 1.75, "largest_n3r_pm_per_V": 7.88, "largest_n3r_over_the_permittivity_along_the_field_pm_per_V": 1.71, "of_the_largest_r": {"light_polarised": "at θ = 72° from z and φ = 44° from x", "field": "at θ = 26° from z and φ = 54° from x", "electrons_part_pm_per_V": 0.67, "ions_part_pm_per_V": 1.08, "clamped_permittivity_along_the_field": 4.75, "vibrations_that_give_most": [{"frequency_cm-1": 395, "part_pm_per_V": 0.44, "kinetic_energy": "40% on N, 31% on Li and 22% on H"}, {"frequency_cm-1": 132, "part_pm_per_V": 0.21, "kinetic_energy": "58% on N, 22% on H and 15% on Li"}]}, "of_the_largest_n3r": {"light_polarised": "at θ = 80° from z and φ = 46° from x", "field": "at θ = 15° from z and φ = 52° from x", "refractive_index": 1.654, "r_pm_per_V": 1.74, "electrons_part_pm_per_V": 0.64, "ions_part_pm_per_V": 1.1, "vibrations_that_give_most": [{"frequency_cm-1": 395, "part_pm_per_V": 0.51, "kinetic_energy": "40% on N, 31% on Li and 22% on H"}, {"frequency_cm-1": 132, "part_pm_per_V": 0.25, "kinetic_energy": "58% on N, 22% on H and 15% on Li"}]}, "of_the_largest_n3r_over_the_permittivity": {"light_polarised": "at θ = 90° from z and φ = 47° from x", "field": "along c", "refractive_index": 1.655, "r_pm_per_V": 1.74, "electrons_part_pm_per_V": 0.62, "ions_part_pm_per_V": 1.12, "clamped_permittivity_along_the_field": 4.6, "vibrations_that_give_most": [{"frequency_cm-1": 395, "part_pm_per_V": 0.54, "kinetic_energy": "40% on N, 31% on Li and 22% on H"}, {"frequency_cm-1": 132, "part_pm_per_V": 0.26, "kinetic_energy": "58% on N, 22% on H and 15% on Li"}]}, "r_pm_per_V": {"r63": -1.74, "r52": -1.46, "r41": -1.1}, "electrons_parts_pm_per_V": {"r63": -0.62, "r52": -0.67, "r41": -0.62}, "ions_parts_pm_per_V": {"r63": -1.12, "r52": -0.79, "r41": -0.48}, "refractive_indices_for_light_polarised": {"along a": 1.622, "along b": 1.686, "along c": 1.623}}, "ground_state": {"method": "r²SCAN", "program": "dft", "energy_above_hull_meV_per_atom": 0, "magnetic_order": "none"}, "notes_on_the_results": {"notes": ["The electrons' response keeps r²SCAN's own gap, which is about 3.4 eV on its k-mesh, though a mesh can miss the band edges. The cell is clamped, as above its acoustic resonances, so the part that a piezoelectric strain adds is left out.", "An assumed error of 0.06 eV/Å² in the force constants could change the r in the largest n³r over the permittivity by about 0.17 pm/V."]}, "run_times": {"this_property": ["r²SCAN DFPT Raman tensors and χ⁽²⁾ with their ground state (46 atoms, 12 k-points, 96-point k-mesh for the density and further k-points of its own for the field's response): 98 s on 16 vCPUs (Intel Xeon).", "r²SCAN DFPT Γ-point phonons, permittivity and Born charges with their ground state (46 atoms, 45 k-points, further k-points of its own for the field's response): 2.1 min on 16 vCPUs (Intel Xeon).", "Together these used 59 vCPU-minutes."]}}